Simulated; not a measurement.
{"formula": "NaSc3(H2PO3)6(HPO3)2", "space_group": "P-1", "property": "band gap under pressure", "method": {"name": "r²SCAN, from cells of slightly less and more volume with the shape and atoms relaxed, at 0 K", "program": "dft", "known_error": "In our tests of r²SCAN on nine mostly stiff crystals without moments, the gap's dE/d ln V was on average 1.0 eV from the measured one and its dE/dP 7 meV per GPa, though a soft crystal's error per GPa can be many times that."}, "notes": ["The remaining notes are on the crystal's structure and ground state.", "The gap in r²SCAN is typically 20 to 30% too narrow, by our tests."], "values": {"gap_slope_with_pressure_meV_per_GPa": 40.6, "gap_slope_with_log_volume_eV": -1.01, "least_direct_gap_slope_with_log_volume_eV": -1.01, "hydrostatic_bulk_modulus_GPa": 24.9}, "structure": {"cell": {"a": 7.393, "b": 9.638, "c": 9.579, "alpha": 115.37, "beta": 100.85, "gamma": 101.48}, "sites": [["Na", "1a", 0, 0, 0], ["Sc", "1g", 0, 0.5, 0.5], ["Sc", "2i", 0.4956, 0.7638, 0.2209], ["H", "2i", 0.0318, 0.4435, 0.8795], ["H", "2i", 0.0533, 0.9244, 0.3976], ["H", "2i", 0.1433, 0.2018, 0.3391], ["H", "2i", 0.2387, 0.2881, -0.011], ["H", "2i", 0.2689, 0.7881, 0.9396], ["H", "2i", 0.4773, 0.4068, 0.3123], ["H", "2i", 0.5033, 0.8596, 0.8011], ["P", "2i", 0.2045, 0.4747, 0.8424], ["P", "2i", 0.215, 1.0047, 0.3749], ["P", "2i", 0.2989, 0.4205, 0.2503], ["P", "2i", 0.3192, 0.8775, 0.772], ["O", "2i", 0.1319, 0.0872, 0.2759], ["O", "2i", 0.1541, 0.4582, 0.6741], ["O", "2i", 0.1736, 0.4027, 0.3532], ["O", "2i", 0.1893, 0.7362, 0.6114], ["O", "2i", 0.2017, 0.2674, 0.0747], ["O", "2i", 0.2477, 0.8777, 0.918], ["O", "2i", 0.2875, 0.8795, 0.2636], ["O", "2i", 0.2979, 0.3501, 0.8541], ["O", "2i", 0.3307, 0.6488, 0.9702], ["O", "2i", 0.3328, 0.5715, 0.2355], ["O", "2i", 0.3369, 0.0425, 0.7882], ["O", "2i", 0.3563, 0.1347, 0.5355]], "relaxed_in": "r²SCAN", "starting_structure": "a calculated one from the Materials Project"}, "ground_state": {"method": "r²SCAN", "program": "dft", "energy_above_hull_meV_per_atom": 0, "band_gap_eV": 5.74, "magnetic_order": "none"}, "notes_on_the_results": {"notes": ["With 2% less and more volume (steps of 0.02 in ln V), and the shape and atoms relaxed, the pressure changes by +0.54 and −0.46 GPa, which is a bulk modulus of 24.9 GPa. Each 1% of volume changes a by 0.88%, b by 0.05% and c by 0.05%, and the angles too.", "The r²SCAN gap changes by +22 meV when squeezed and by −19 meV when stretched, so dE/d ln V is −1.01 eV and dE/dP is 40.6 meV per GPa.", "The gap stays direct, so the least direct gap has nearly the same slope."]}, "run_times": {"this_property": ["r²SCAN relaxation in a fixed cell, 9 runs (50 atoms, 80 k-points): from 51 s (2 steps) to 4.3 min (8 steps) on 16 vCPUs (Intel Xeon), summing to 24 min.", "r²SCAN single point with band energies, 3 runs (50 atoms, bands at 66 k-points): from 40 s (18 k-points) to 51 s (36 k-points) on 16 vCPUs (Intel Xeon), summing to 2.2 min.", "Together these used 7.0 vCPU-hours."]}}